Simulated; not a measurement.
{"formula": "C19H14F3OP", "space_group": "P-1", "property": "refractive index and optical absorption", "method": {"name": "r²SCAN+rVV10 by independent particles, moved to HSE06's gap, without excitons, local fields, phonons or spin–orbit coupling", "program": "dft", "known_error": "In our tests on three crystals of molecules or rare-gas atoms the refractive index was 6 to 9% too high, partly because their relaxed cells are denser than the measured ones."}, "notes": ["Local fields, which are strong in a molecule or a molecular ion, would lower the index most along its bonds, and can halve the birefringence, though they hardly changed a carbonate's.", "The onsets rest on HSE06's gap, which is too narrow in such crystals, and leave out excitons, which lower a real edge and so take back much of that error, or reverse it. In our two tests, that gap lay 0.3 and 0.4 eV above the measured edge of absorption.", "Coordinates of k are in the reciprocal axes of the conventional cell.", "The remaining notes are on the crystal's structure and ground state.", "In a crystal of molecules, the gap in r²SCAN+rVV10 was typically 35 to 45% narrower than by G₀W₀ in our tests."], "structure": {"cell": {"a": 8.334, "b": 9.708, "c": 10.829, "alpha": 64.66, "beta": 76.17, "gamma": 73.14}, "sites": [["C", "2i", 0.0012, 0.2415, 0.0718], ["C", "2i", 0.0594, 0.78, 0.6932], ["C", "2i", 0.0524, 0.315, 0.7076], ["C", "2i", 0.1067, 0.7931, 0.8036], ["C", "2i", 0.0915, 0.1531, 0.7667], ["C", "2i", 0.0922, 0.2624, 0.2913], ["C", "2i", 0.1693, 0.8086, 0.556], ["C", "2i", 0.152, 0.2853, 0.056], ["C", "2i", 0.1599, 0.3943, 0.5963], ["C", "2i", 0.1987, 0.2937, 0.1667], ["C", "2i", 0.2393, 0.0702, 0.7156], ["C", "2i", 0.3267, 0.8064, 0.9664], ["C", "2i", 0.3297, 0.9122, 0.021], ["C", "2i", 0.3059, 0.3119, 0.5442], ["C", "2i", 0.3696, 0.6464, 0.0451], ["C", "2i", 0.3466, 0.1498, 0.6038], ["C", "2i", 0.3739, 0.8584, 0.1526], ["C", "2i", 0.418, 0.5924, 0.1747], ["C", "2i", 0.4194, 0.6991, 0.2287], ["H", "2i", 0.0051, 0.0911, 0.8508], ["H", "2i", 0.0329, 0.7662, 0.0149], ["H", "2i", 0.0633, 0.6206, 0.2537], ["H", "2i", 0.1299, 0.2677, 0.3778], ["H", "2i", 0.1284, 0.5204, 0.5486], ["H", "2i", 0.2328, 0.3112, 0.9576], ["H", "2i", 0.2985, 0.0365, 0.961], ["H", "2i", 0.319, 0.3198, 0.16], ["H", "2i", 0.3656, 0.5641, 0.0033], ["H", "2i", 0.3739, 0.9416, 0.1949], ["H", "2i", 0.3886, 0.3725, 0.4563], ["H", "2i", 0.4563, 0.6582, 0.3301], ["H", "2i", 0.4552, 0.4676, 0.2321], ["H", "2i", 0.4594, 0.0857, 0.5622], ["P", "2i", 0.2962, 0.8604, 0.7902], ["O", "2i", 0.4494, 0.7929, 0.7139], ["F", "2i", 0.0857, 0.8225, 0.4577], ["F", "2i", 0.2283, 0.9398, 0.5083], ["F", "2i", 0.3049, 0.6895, 0.5619]], "relaxed_in": "r²SCAN+rVV10", "starting_structure": "a measured one from the Crystallography Open Database"}, "values": {"refractive_index_at_long_wavelengths": 1.77, "electronic_permittivity": 3.12, "refractive_index_at_589_nm": 1.81, "refractive_index_at_589_nm_by_polarisation": {"at 27° from a": 1.75, "at 20° from b": 1.82, "at 48° from c": 1.86}, "birefringence_at_long_wavelengths": 0.1, "birefringence_at_589_nm": 0.113, "abbe_number": 24, "onset_of_direct_absorption_at_1_per_μm_eV": 5.01, "onset_above_band_gap_eV": 0.05, "onset_of_direct_absorption_at_10_per_μm_eV": 5.06, "direct_absorption_at_589_nm_per_μm": 0, "efficiency_of_an_ideal_solar_cell_0.5_μm_thick_by_direct_absorption_percent": 0.0}, "ground_state": {"method": "r²SCAN+rVV10", "program": "dft", "energy_above_hull_meV_per_atom": 221, "magnetic_order": "none"}, "notes_on_the_results": {"notes": ["Every transition is moved up by 0.79 eV, which makes the least direct gap 5.00 eV, as in HSE06. The band gap in HSE06 is 4.95 eV, and without phonons nothing is absorbed between the two.", "The transition across r²SCAN+rVV10's least direct gap, at the zone-boundary point k = (0.5, 0.5, 0), is weak: its Kane energy 2|p|²/m is 0.38 eV, as a mean over polarisations. That is summed over the 2 transitions within about 0.03 eV of the lowest. The first transition at that point whose mean Kane energy is 1 eV or more lies 0.08 eV higher. But absorption is strong just above that gap, so the transition across the least direct gap doesn't describe the edge.", "The polarisations' onsets lie close together: their spread, from where one reaches 1 per μm to where all do, is 0.03 eV.", "Up to 12 eV, the mean ε₂, smoothed by 0.1 eV, has a peak of 6.5 at 6.0 eV.", "The remaining notes are on the crystal's structure and ground state.", "Its volume ends 6% smaller than in the measured structure from which it began. The calculation leaves out thermal and zero-point expansion."]}, "run_times": {"this_property": ["HSE06 single point with band energies (76 atoms, 8 k-points, bands at 4 k-points): 46 s on 32 vCPUs (Intel Xeon).", "r²SCAN+rVV10 single point with independent-particle optics (76 atoms, 24 k-points, 304 bands, k·p interpolation between the k-points): 69 s on 16 vCPUs (Intel Xeon).", "r²SCAN+rVV10 single point with independent-particle optics (76 atoms, 24 k-points, 1 k-point for the optics, 114 empty bands): 57 s on 16 vCPUs (Intel Xeon).", "Together these used 58 vCPU-minutes."]}}